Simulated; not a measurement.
{"formula": "Sc2S3", "space_group": "P-1", "property": "point defect", "of": {"defect": "O on S's site", "site": ["S", "2i", 0.343, 0.6171, 0.1213]}, "method": {"name": "r²SCAN supercell at one k-point, searched from several starting structures in PBEsol, corrected for its size, and set against HSE06's band edges", "program": "VASP 6.6.1, with our DFT code for the band edges and the permittivity, and pydefect 0.10.1 for the correction"}, "notes": ["O₂ is taken as no richer than at 1000 K and 1 bar, and all else is at 0 K.", "The remaining notes are on the crystal's structure and ground state.", "The gap in r²SCAN is typically 20 to 30% too narrow, by our tests."], "caution": "Some of these results are doubtful; see the notes after them.", "values": {"host_band_gap_eV": 2.23, "stable_charges": [0], "transition_levels": [], "formation_energy_with_fermi_level_at_valence_band_top_eV": {"0": 0.84, "-1": 3.2, "-2": 5.94}, "formation_energy_with_fermi_level_in_mid_gap_eV": 0.84, "growth_for_these_energies": {"favours_the_defect": "most", "chemical_potentials_from_elements_at_0_K_eV": {"O": -2.88, "S": 0.0}, "in_equilibrium_with": ["solid Sc₂O₂S from the Materials Project"]}}, "structure": {"cell": {"a": 6.41, "b": 6.409, "c": 12.266, "alpha": 79.98, "beta": 85.02, "gamma": 60.04}, "sites": [["Sc", "1a", 0, 0, 0], ["Sc", "1g", 0, 0.5, 0.5], ["Sc", "2i", 0.3324, 0.3327, 0], ["Sc", "2i", 0.3329, 0.8409, 0.4778], ["Sc", "2i", 0.3349, 0.7474, 0.7531], ["S", "2i", 0.0086, 0.7069, 0.8806], ["S", "2i", 0.0258, 0.1134, 0.6186], ["S", "2i", 0.3214, 0.4858, 0.6185], ["S", "2i", 0.3335, 0.0309, 0.8806], ["S", "2i", 0.343, 0.6171, 0.1213], ["S", "2i", 0.3467, 0.218, 0.3815]], "relaxed_in": "r²SCAN", "starting_structure": "a guess, made by putting other elements into another crystal's structure, and relaxing or resizing it with learned potentials"}, "ground_state": {"method": "r²SCAN", "program": "our DFT code", "energy_above_hull_meV_per_atom": 12, "magnetic_order": "none"}, "notes_on_the_results": {"notes": ["Charges from +2 to −2 were calculated, in a supercell of 60 atoms whose images lie 11.1 Å apart. There, at one mean-value k-point, away from Γ, VASP relaxed 21 defect structures with PBEsol, and then, with r²SCAN, the best at each charge that the defect held. A relaxation stops, often at its first step in the second functional, once it is predicted to gain under 4 meV more in the first or 8 meV in the second, and that gain is counted. One that runs out of steps may have up to 50 meV left. The size correction (after Kumagai and Oba) uses a static permittivity of 19 to 20 by axis. Of three sites it is on the one that is lowest at a charge of 0, by 0.29 and 0.32 eV in PBEsol. Its other charges were started only there, and on another site its levels may differ. Of the six sites that S has, only three were calculated.", "Aligned by the mean electrostatic potential, HSE06's valence-band top lies 0.30 eV below r²SCAN's, and its conduction-band bottom 0.32 eV above r²SCAN's, whose gap is 1.61 eV with the supercell's settings. Unless it is said below, a deep level stays put while those edges move, so its depth changes by that edge's shift.", "The defect is neutral at every Fermi level, with no level in the gap. No negative state was found to be stable in the gap (though the crossing (0/−1) lies only 0.14 eV inside the conduction band).", "At a charge of 0, it has 3 Sc at 2.05 Å, where S had 4 Sc at 2.56 to 2.64 Å (of which 1 Sc is now 3.46 Å away), and lies 0.7 Å off the site.", "With the Fermi level at the valence-band top, the formation energy is 1.90 eV at a charge of +2. By these runs that charge is never stable, and in a larger cell the defect may not keep it.", "At a charge of −1 and −2, where it isn't stable, the last carriers may be the band's own, which only so small a cell holds near the defect. An electron that might trap itself beside it wasn't sought. Only the nearest neighbours are listed, so longer bonds may be left out.", "The remaining notes are on the crystal's structure and ground state.", "The crystal lies 12 meV per atom above another structure of this formula, one from the Materials Project in space group Fddd."], "on_the_method": {"known_error": "This sort of defect wasn't checked systematically, but donors' levels deeper than 0.1 eV were 0.4 eV from measured ones on average, and anion vacancies' 0.6 eV; formation energies were 0.5 eV off for Schottky and Frenkel pairs, nearly all in halides, and a like calculation of neutral oxygen vacancies was 0.8 eV off."}}, "run_times": {"this_property": ["Our DFT code, r²SCAN single point (20 atoms, 24 k-points): 12 s on 4 vCPUs (AMD EPYC).", "Our DFT code, HSE06 single point with band energies (20 atoms, 30 k-points, bands at 5 k-points): 3.9 min on 32 vCPUs (AMD EPYC).", "Our DFT code, r²SCAN single point with band energies (20 atoms, 60 k-points, bands at 4 k-points): 14 s on 16 vCPUs (AMD EPYC).", "Our DFT code, r²SCAN DFPT Γ-point phonons, permittivity and Born charges with their ground state (20 atoms, 40 k-points, further k-points of its own for the field's response): 1.8 min on 16 vCPUs (AMD EPYC).", "pydefect, finite-size charge corrections, 24 runs: 2 to 3 s each on 4 vCPUs, summing to 54 s.", "Its runs, timed or not, include those on the perfect crystal, and any on an element, but not those behind its hull of competing phases."]}}